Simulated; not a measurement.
{"formula": "Cu2GaAlSe2S2", "space_group": "C2", "property": "spontaneous polarisation and its reversal", "method": {"name": "r²SCAN, with a search for a non-polar structure from which the Berry phase could be followed, at 0 K", "program": "The DFT code, with our own scripts for that search", "known_error": "The error of these figures isn't known, since our tests against measurement counted no such run."}, "notes": ["Of six far references that were found, DFT was given only the one that a learned potential, PET-OMat, chose after relaxing each itself. No value here is the potential's.", "References were sought only in the crystal's primitive cell. An antipolar order that needs a larger cell wasn't tried, and could lie far lower, even below the crystal.", "The search can miss a real ferroelectric, as in our tests it did NaNO₂, which reverses by turning its groups.", "The remaining notes are on the crystal's structure and ground state.", "r²SCAN puts Cu's and Ag's filled d levels too high, so such a compound's gap is typically 0.6 to 1.1 eV too narrow, and can close."], "caution": "Some of these results are doubtful; see the notes after them.", "values": {"spontaneous_polarisation_μC_per_cm2": null, "switching_barrier_upper_bound_meV_per_atom": null, "polar_well_depth_upper_bound_meV_per_atom": null, "ideal_switching_field_upper_bound_MV_per_cm": null}, "structure": {"cell": {"a": 7.705, "b": 10.788, "c": 5.462, "beta": 135.1}, "sites": [["Cu", "2a", 0, 0, 0], ["Cu", "2b", 0, 0.2795, 0.5], ["Ga", "2a", 0, 0.5131, 0], ["Al", "2b", 0, 0.7711, 0.5], ["Se", "4c", 0.2442, 0.1417, 0.9971], ["S", "4c", 0.249, 0.8897, 0.5072]], "relaxed_in": "r²SCAN", "starting_structure": "a calculated one from the Materials Project"}, "ground_state": {"method": "r²SCAN", "program": "dft", "energy_above_hull_meV_per_atom": 30, "magnetic_order": "none"}, "notes_on_the_results": {"notes": ["This run failed a check, so its figures are only in these notes, as calculated, and aren't given as values. The non-polar structure that was found is so distant that, without a firm path to it, it says little of the polar well.", "No polarisation or barrier is given. The reference is a non-polar structure halfway to the reversed crystal, but it has no gap, or one under 0.15 eV, in r²SCAN (whose gaps are usually too narrow). Each atom is taken straight to a nearby place of its kind in the reversed copy, so routes on which a group turns far, and most on which layers slide, aren't tried.", "Relaxed with its symmetry held, the reference has space group C2/m, and came out 531 meV per atom above the crystal.", "With its own axes and origin, it has a = 9.046 Å, b = 7.062 Å, c = 6.359 Å and beta = 134.65°, with Cu at 2a (0, 0, 0), Cu at 2c (0, 0, 0.5), Ga at 2b (0, 0.5, 0), Al at 2d (0, 0.5, 0.5), Se at 4e (0.25, 0.25, 0) and S at 4i (0.2554, 0, 0.4999).", "The reference lies so high that it says little of how firmly the crystal is polar, and no depth is given for the polar well.", "The search found only far references, which take a large shear, or a shift of over 1.2 Å for some atom or 0.56 Å as a root mean square. A real crystal may well not switch by so long a route."]}, "run_times": {"this_property": ["The learned potential PET-OMat, screening of polarisation-switching paths (8 atoms, 6 paths): 21 s on 4 vCPUs (AMD EPYC).", "r²SCAN relaxation, 2 runs (8 atoms): 14 s (72 k-points, 11 steps) and 25 s (294 k-points, 7 steps) on 16 vCPUs (AMD EPYC).", "r²SCAN single point (8 atoms, 588 k-points): 14 s on 16 vCPUs (Intel Xeon).", "Together these used 16 vCPU-minutes."]}}